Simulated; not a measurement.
{"formula": "In2TeSe2", "space_group": "I4_1md", "property": "point defect", "of": {"defect": "Se on In's site"}, "method": {"name": "r²SCAN+rVV10 supercell at one k-point, searched from several starting structures in PBEsol, corrected for its size, and set against HSE06's band edges", "program": "VASP 6.6.1, with our DFT code for the band edges and the permittivity, and pydefect 0.10.1 for the correction", "known_error": "This sort of defect wasn't checked systematically, but donors' levels deeper than 0.1 eV were 0.4 eV from measured ones on average, and anion vacancies' 0.6 eV; formation energies were 0.5 eV off for Schottky and Frenkel pairs, nearly all in halides, and a like calculation of neutral oxygen vacancies was 0.8 eV off."}, "notes": ["Charges from +3 to −3 were calculated, in a supercell of 50 atoms whose images lie 11.4 Å apart. There, at one mean-value k-point, away from Γ, VASP relaxed 27 defect structures with PBEsol, and then, with r²SCAN+rVV10, the best at each charge that the defect held. A relaxation stops, often at its first step in the second functional, once it is predicted to gain under 4 meV more in the first or 8 meV in the second, and that gain is counted. One that runs out of steps may have up to 50 meV left. The size correction (after Kumagai and Oba) uses a static permittivity of 7.5 to 9.4 by axis.", "The remaining notes are on the crystal's structure and ground state.", "The gap in r²SCAN+rVV10 is typically 20 to 30% too narrow, by our tests.", "With spin–orbit coupling a gap in r²SCAN+rVV10 is usually too narrow, so it needn't be nearer the real one than the gap without."], "caution": "Some of these results are doubtful; see the notes after them.", "values": {"stable_charges": null, "transition_levels": null, "formation_energy_with_fermi_level_at_valence_band_top_eV": null, "formation_energy_with_fermi_level_in_mid_gap_eV": null}, "structure": {"cell": {"a": 7.698, "c": 11.441}, "sites": [["In", "8b", 0, 0.2301, 0], ["Te", "4a", 0, 0, 0.5944], ["Se", "8b", 0, 0.2458, 0.2265]], "relaxed_in": "r²SCAN+rVV10", "starting_structure": "a calculated one, made by putting other elements into a structure from the Materials Project or the Crystallography Open Database and relaxing it with the learned potential PET-OMat"}, "ground_state": {"method": "r²SCAN+rVV10", "program": "our DFT code", "energy_above_hull_meV_per_atom": 9, "magnetic_order": "none"}, "notes_on_the_results": {"notes": ["The band edges are HSE06's, by our DFT code, 2.2 eV apart. Aligned by the mean electrostatic potential, HSE06's valence-band top lies 0.25 eV below r²SCAN+rVV10's, and its conduction-band bottom 0.20 eV above r²SCAN+rVV10's, whose gap is 1.76 eV with the supercell's settings. These values leave out spin–orbit coupling, which narrows the ground state's gap by 0.16 eV. Unless it is said below, a deep level stays put while those edges move, so its depth changes by that edge's shift.", "The defect's levels aren't settled, since at a charge of +3 the whole cell rearranged. Started from the same rearrangement, the perfect supercell gains nothing that matters in PBEsol, so the rearrangement is the defect's own, and reaches too far for this cell.", "The study goes on without counting those runs of the defect, so none of the numbers below is settled. That leaves no calculated state at a charge of +3, though one there may be stable. It may lie far lower, so any formation energy below may be far too high, and any charge beyond those that were calculated is a guess. As the Fermi level rises through the gap, the defect's charge goes from +1 to 0, then −1, then −3. (+1/0) isn't settled: it comes out 0.30 eV above the valence-band top and 1.90 eV below the conduction-band bottom, but would move towards the trapped hole's level by as much as that one is too deep. The crossing (+1/−1) doesn't depend on that, and lies 0.62 eV above the valence-band top. (0/−1) lies 0.93 eV above the valence-band top and 1.28 eV below the conduction-band bottom: its hole traps itself on a pair of Se that were 3.85 Å apart. That comes from the closed shell's own orbital, counted from the band edge, which avoids the self-interaction that spreads such a carrier. This level moves with that edge, so HSE06's shift is no part of its depth. (−1/−3) lies 1.69 eV above the valence-band top and 0.52 eV below the conduction-band bottom. It takes more than one electron at once (negative U), and there the charge −2 lies 0.20 eV higher.", "At a charge of +1, it has 3 Se at 2.42 to 2.93 Å and 1 Te at 2.70 Å, where In had 3 Se at 2.59 to 2.65 Å and 1 Te at 2.74 Å, and one Te atom has moved 1.1 Å off its site. At a charge of −1, it has 1 Se at 2.45 Å and 1 Te at 2.62 Å, where In had 3 Se at 2.59 to 2.65 Å and 1 Te at 2.74 Å (of which 2 Se are now 3.10 to 3.85 Å away), and lies 1.2 Å off the site, and one Se atom has moved 0.9 Å towards the defect's site. At a charge of −3, it has 1 In at 2.55 Å and 1 Te at 2.59 Å, where In had 3 Se at 2.59 to 2.65 Å and 1 Te at 2.74 Å (of which 3 Se are now 3.46 to 4.38 Å away), and lies 2.1 Å off the site, and one Te atom has moved 1.6 Å away from the defect's site. At a charge of 0 the defect has the trapped hole. It is shared by two Se, which close from 3.85 to 3.14 Å and hold 46% and 29% of its orbital.", "Formation energy, not settled: 2.09 eV with the Fermi level in mid-gap (1.96 eV at the valence-band top and −0.05 eV at the conduction-band bottom), under the conditions of growth that favour the defect most, with chemical potentials, counted from the elements at 0 K, of −0.44 eV for Se and −1.03 eV for In, in equilibrium with solid In₂Te₃ from our own calculations, solid In₂Se₃ (structure by analogy) and solid In₂Te₅ from the Materials Project. Under the conditions that favour it least, it costs 0.65 eV more. Where the energy is below zero, the defect would form until it had moved the Fermi level. These energies put the crystal 9 meV per atom above its competing phases of other formulas, which is within the functional's error, so it is taken as level with them, which narrows the chemical potentials' range or fixes them.", "At a charge of 0 the defect can capture an electron from the conduction-band bottom, which frees 1.28 eV. Its luminescence isn't settled, since its levels aren't, so these numbers are only for information. The atoms then move, by 9.8 amu^½ Å in mass-weighted distance, and give 0.57 eV to phonons, so the emission peaks at 0.71 eV. Of that relaxation, 0.10 eV is the correction for the cell's size, mostly for the ions' polarisation beyond it. The motion and its forces are only those within the cell. By the forces that set off that motion, the phonons' mean energy is 16 meV, and so the Huang–Rhys factor is 36. That makes the band 0.22 eV wide at half its height in the cold, and 0.41 eV at 300 K. The two states' parabolas cross 0.22 eV up, which is the classical barrier to capture without light. Any error in HSE06's gap passes into these energies.", "At a charge of +3 at least one starting structure didn't settle, or rearranged the whole cell, and is left out.", "These further numbers aren't settled. A state at a charge of +3 isn't counted, since the whole cell rearranged. If it is counted, then by r²SCAN+rVV10's own states, at +3, +1, 0, −1, −2 and −3, without the trapped one, the uncounted state at a charge of +3 misses being stable by 0.60 eV.", "At a charge of −3 it has moved so far that it is really an interstitial beside a vacancy. Only the nearest neighbours are listed, so longer bonds may be left out."]}, "run_times": {"this_property": ["Our DFT code, r²SCAN single point, 2 runs (10 atoms): 5 s (3×3×3 k-mesh) and 22 s (5×5×5 k-mesh) on 4 vCPUs.", "Our DFT code, r²SCAN single point with band energies (10 atoms, 3×3×3 k-mesh, bands at 42 k-points): 10 s on 16 vCPUs (Intel Xeon).", "Our DFT code, r²SCAN single point with band energies, 2 runs (10 atoms): 6 s (3×3×3 k-mesh, bands at 3 k-points) and 13 s (75 k-points, bands at 4 k-points) on 4 vCPUs.", "Our DFT code, HSE06 single point with band energies (10 atoms, 3×3×3 k-mesh, bands at 1 k-point): 40 s on 16 vCPUs (Intel Xeon).", "Our DFT code, r²SCAN DFPT Γ-point phonons, permittivity and Born charges with their ground state (10 atoms, 75 k-points, further k-points of its own for the field's response): 46 s on 16 vCPUs (AMD EPYC).", "pydefect, finite-size charge corrections, 35 runs: 2 to 3 s each on 4 vCPUs, summing to 88 s.", "Its runs, timed or not, include those on the perfect crystal, and any on an element, but not those behind its hull of competing phases."]}}